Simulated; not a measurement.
{"formula": "Sr2CaPt7Al2", "space_group": "R-3m", "property": "optical response and colour of a metal", "method": {"name": "r²SCAN", "program": "dft", "known_error": "In our tests on 21 metals, its reflectance near 633 nm missed the measured one by 4 percentage points in the median, but by 19 to 28 in copper, TiN and AuAl₂, and in an earlier test by 38 in VN."}, "notes": ["The spectrum is that of independent particles, without local fields or spin–orbit coupling. The free electrons' damping isn't calculated, but taken as 0.1 eV. The transitions between bands are smeared by 0.1 eV, and their lifetimes, which would smooth peaks and dips, are left out.", "A reflectance is a flat surface's at normal incidence, and the colour is that of its mirror reflection in daylight. They and ε are means over polarisations. The film is free-standing and has that mean ε, and the sunlight is AM1.5G. The sphere is far smaller than the wavelength, and a value for a range is a mean over photon energy. The dip is the lowest clear local minimum from 390 to 750 nm, and its place is only rough.", "The lowest plasmon is taken as the first energy at which ε₁ rises through zero with an ε₂ under 2, or under 5 if that zero is sharp."], "structure": {"cell": {"a": 5.592, "c": 25.15}, "sites": [["Sr", "6c", 0, 0, 0.1401], ["Ca", "3a", 0, 0, 0], ["Pt", "3b", 0, 0, 0.5], ["Pt", "18h", 0.1659, 0.8341, 0.4089], ["Al", "6c", 0, 0, 0.3329]], "relaxed_in": "r²SCAN", "starting_structure": "a guess, made by putting other elements into another crystal's structure, and relaxing or resizing it with learned potentials"}, "values": {"unscreened_plasma_energy_of_free_electrons_eV": 3.23, "least_unscreened_plasma_energy_over_polarisations_eV": 2.85, "polarisation_of_plasmon_and_onset": "along c", "lowest_plasmon_eV": null, "interband_onset_eV": null, "reflectance_percent": {"450 nm": 57, "550 nm": 58, "633 nm": 58, "650 nm": 58}, "permittivity_at_633_nm": {"ε1": -4.5, "ε2": 17}, "dip_in_reflectance": {"wavelength_nm": 610, "reflectance_percent": 57}, "interband_ε2": {"0.5 eV": 73, "0.75 eV": 56, "1 eV": 42, "1.25 eV": 42, "1.5 eV": 27, "2 eV": 17, "3 eV": 9.5, "5 eV": 4.7}, "plasmonic_quality_−ε1/ε2_at_633_nm": 0.27, "colour_CIELAB": {"L*": 81, "a*": -3, "b*": 1, "C*": 3}, "sunlight_absorbed_by_an_opaque_piece_percent": 38, "daylight_through_a_10_nm_film_percent": 25, "width_of_hyperbolic_range_eV": 0.0, "absorption_of_a_small_sphere_in_water_um2_per_um3": {"400 to 700 nm": 19, "700 to 1350 nm": 4.6}, "mean_interband_ε2_from_800_to_2500_nm": 46}, "ground_state": {"method": "r²SCAN", "program": "dft", "energy_above_hull_meV_per_atom": 8, "magnetic_order": "none"}, "notes_on_the_results": {"notes": ["The free electrons' plasma energy is 3.23 eV (2.8 across c and 3.9 along c). The plasmon is given for light polarised along c, where the crystal conducts best. That polarisation's ε₁ first rises through zero at 4.82 eV, but with an ε₂ of 4.6 that is too damped to count as a plasmon. With such a loss a zero counts only if its width is under a fifth of its energy, and this one's width is 3.29 eV. That polarisation has no plasmon up to 24 eV.", "For light polarised along c, the ε₂ of the transitions between bands is already over 1 at 0.3 eV, the lowest energy that is looked at, so no onset is given.", "At 633 nm, by axis, ε is 0.95 + 17i across c and −15 + 16i along c. Depending on the polarisation, it reflects 50% across c and 72% along c, a contrast of 22 points.", "The absorption of a small sphere of it in water has no strong, clear peak between 0.5 and 5 eV, but rises to 63 μm² per μm³ by 5 eV. The sphere's plasmon needs ε₁ near −3.5 and a small ε₂.", "From 5.72 eV to 6.91 eV, ε₁ is negative for one polarisation and positive for another, and that is the widest of several such stretches. But to count as hyperbolic it has to be larger in size than ε₂ in both, and no such range is 0.05 eV wide. Within that stretch it comes nearest at 6.77 eV, where ε is 0.54 + 4.4i across c and −0.46 + 3.5i along c."]}, "run_times": {"this_property": ["r²SCAN single point with independent-particle optics (12 atoms, 256 k-points, 198 bands, k·p interpolation between the k-points): 2.5 min on 4 vCPUs (AMD EPYC)."]}}